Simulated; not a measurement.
{"formula": "CsHg2MnCl8", "space_group": "P-1", "property": "effective masses", "method": {"name": "r²SCAN+U+rVV10 without spin–orbit coupling or phonons, as the bare bands' conductivity masses, averaged over each edge's carriers at 300 K", "program": "The DFT code and BoltzTraP2 26.3.1"}, "notes": ["A carrier's mass is the harmonic mean over directions.", "The distance to the next band is the least at one k-point, among the states within 0.1 eV of the edge.", "The moments are held in their order, which a real crystal may have lost at 300 K. Another order, even of nearly the same energy, can halve or double a heavy mass.", "Values are capped at 50 mₑ. A heavier mass is only rough, and the interpolation's noise can make it far too light.", "These masses can depend strongly on the U, and with the same U two codes differed by a quarter in one of our tests. Real carriers in such a crystal may hop as small polarons, which are left out.", "The remaining notes are on the crystal's structure and ground state.", "In our tests on five chlorides and bromides, the gap in r²SCAN with a U was up to 1.5 eV too narrow.", "r²SCAN+U+rVV10 can choose the wrong magnetic order, or give one to a crystal that really has none."], "caution": "Some of these results are doubtful; see the notes after them.", "structure": {"cell": {"a": 6.566, "b": 6.769, "c": 8.237, "alpha": 108.63, "beta": 94.07, "gamma": 101.31}, "sites": [["Cs", "1a", 0, 0, 0], ["Hg", "2i", 0.4534, 0.2973, 0.7374], ["Mn", "1g", 0, 0.5, 0.5], ["Cl", "2i", 0.0797, 0.5536, 0.245], ["Cl", "2i", 0.2358, 0.8119, 0.6498], ["Cl", "2i", 0.2945, 0.2713, 0.4677], ["Cl", "2i", 0.453, 0.7412, -0.0024]], "relaxed_in": "r²SCAN+U+rVV10 (U = 1.7 eV on Mn)", "starting_structure": "a calculated one from the Alexandria database"}, "values": {"electron_mass_mₑ": 6.6, "electron_masses_by_direction_mₑ": {"at 2° from c": 2.4, "at 16° from [110]": 28, "at 10° from [1−10]": "over 50"}, "electron_density_of_states_mass_mₑ": 7.0, "effective_density_of_conduction_states_at_300_K_per_cm3": 4.6e+20, "distance_to_the_next_conduction_band_of_its_spin_eV": 1.59, "hole_mass_mₑ": 8.7, "hole_masses_by_direction_mₑ": {"at 10° from c": 6.0, "at 10° from a": 9.4, "at 8° from the normal to the ac plane": 14}, "hole_density_of_states_mass_mₑ": 10, "effective_density_of_valence_states_at_300_K_per_cm3": 8.1e+20, "distance_to_the_next_valence_band_of_its_spin_eV": 0.0}, "ground_state": {"method": "r²SCAN+U+rVV10", "program": "dft", "energy_above_hull_meV_per_atom": 53, "magnetic_order": "antiferromagnetic"}, "notes_on_the_results": {"notes": ["Electrons: 2.39 mₑ at 2° from c, 27.6 at 16° from [110] and 1600 at 10° from [1−10], with a harmonic mean of 6.60. Their density-of-states mass, with all bands and valleys, is 6.99 mₑ. At the edge's own wavevector, the next band of its spin lies 1.59 eV higher. Among the states within 0.1 eV of the edge, that vertical distance is no smaller.", "The gap of these bands, 1.50 eV, is well under HSE06's, 2.55, but HSE06 can overstate the gaps of such compounds, so either may be the nearer.", "The magnetic cell is twice as large as the crystal's primitive cell. That folds the bands, so the next band can be the same one, brought from another wavevector."], "on_the_method": {"known_error": "We have no test on magnets or on bands as narrow as its electrons' and holes', whose masses depend strongly on the functional and the U, and whose real carriers often hop as small polarons."}}, "run_times": {"this_property": ["r²SCAN+U+rVV10 single point with band energies, 6 runs (24 atoms, 72 k-points, spin-polarised): from 56 s (bands at 42 k-points) to 5.3 min (bands at 284 k-points) on 16 vCPUs (Intel Xeon), summing to 20 min.", "BoltzTraP2, band interpolation and Boltzmann transport (24 atoms, 18 bands, 554 irreducible k-points): 6 s on 4 vCPUs (AMD EPYC).", "Together these used 5.3 vCPU-hours."]}}